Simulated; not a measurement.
{"series": "Pairs of P on a site of Te with a defect on a site of Te in zinc-blende ZnTe, at the charge +1", "what_changes": "the partner", "about": "These values are gathered from the members' own records, and the series may have further members that aren't given here. A pair of members is compared in the methods that have both. The methods disagree on it if two put it in opposite orders, each by more than any stated margin, and it's otherwise too close to tell if one is within that margin. Signs are counted likewise. A percentage is null where the mean size is within the margin. Agreement between methods doesn't show that they're right.", "quantities": [{"quantity": "the relaxation volume with the Fermi level tied to the conduction band's edge, in Å³", "methods_and_checks": ["Plane-wave PAW DFT, from supercells' stresses, with each method on its own lattice. Against measurements, and as a share of their mean size, HSE06 missed the volumes of 12 dopants in Si, Ge, GaAs and diamond by 20% on average, the pressure shifts of 16 levels in Si, Ge, GaAs and InP by 19%, and the traceless dipoles of 6 defects in Si and diamond by 26%, with every clear sign right. Most of those levels' shifts are largely the band's own. No other host was checked, and so no oxide or nitride."], "members": [{"member": "P on a site of Te", "HSE06": 21.9, "DD-r²SCAN": 19.8, "r²SCAN": 17.7}, {"member": "a vacancy of Te", "HSE06": 23.9, "DD-r²SCAN": 22.4, "r²SCAN": 21.3}], "agreement": {"margin": 0.7, "all methods": {"on_each_member's_sign": {"agree": 2, "disagree": 0}, "on_each_pair's_order": {"agree": 1, "disagree": 0}}, "DD-r²SCAN against HSE06": {"on_each_member's_sign": {"agree": 2, "disagree": 0}, "on_each_pair's_order": {"agree": 1, "disagree": 0}, "mean_difference": -1.8, "mean_absolute_difference_as_percent_of_the_mean_size": 7.9, "mean_absolute_difference_in_changes_between_members_as_percent_of_their_mean_size": 30.0}, "r²SCAN against HSE06": {"on_each_member's_sign": {"agree": 2, "disagree": 0}, "on_each_pair's_order": {"agree": 1, "disagree": 0}, "mean_difference": -3.4, "mean_absolute_difference_as_percent_of_the_mean_size": 14.8, "mean_absolute_difference_in_changes_between_members_as_percent_of_their_mean_size": 80.0}}}]}